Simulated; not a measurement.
{"fragment": "CH2NH", "formula": "CH3N", "face": "Ni₂Al₃(10-11)", "about": "Part of a network of reactions for the thermal atomic layer deposition of Ni2Al3 on itself. The slab was cut from the crystal at rev-vdW-DF2's lattice (a = 4.023, c = 4.895 Å), and is 8.5 Å thick, with its lowest 56% of atoms held and Al outermost. In rev-vdW-DF2 it had the lowest surface energy of 27 endings of 9 low-index faces that aren't polar, each in its smallest cell, at chemical potentials midway between those of the film's equilibria with its two neighbouring solids. In rev-vdW-DF2's tests of this slab with Cl, CO and an adatom, a finer k-mesh than the energies' moved an energy of adsorption by up to 0.01 eV (0.9%), a wider cell (where the site was the same) by 0.01 eV (0.9%), and more held layers by 0.04 eV (2.9%), where the percentages are of those energies' mean size.", "method": "Plane-wave PAW DFT. rev-vdW-DF2 made the structures and vibrations, from starts that learned potentials proposed, and r²SCAN+rVV10, optB88-vdW and RPBE are single points on those structures. optB88-vdW is close kin to rev-vdW-DF2, so their agreement shows little, and RPBE has no dispersion, so it binds large fragments too weakly. A star marks what is adsorbed. Each fragment is alone in its cell on a clean face, where a film that grows is crowded and rough. Energies are electronic, with no zero-point energy unless they say so. The slab is Al60Ni30, with its lowest 50 atoms held, in a cell of 1.21 nm² by 25 Å, with a dipole correction. Its k-mesh is 2×2 shifted for structures and 3×3 for energies, which are extrapolated from a Gaussian smearing of 0.2 eV. Each energy had a search for lower electronic states. rev-vdW-DF2's also tested for a magnet, and the other methods have spin only where it found one. Free molecules and solids were relaxed in rev-vdW-DF2 too, in cells and meshes of their own, and each method has one cutoff for them and the slab. Atoms count as bonded within 1.22 times the sum of their covalent radii plus 0.1 Å, and hollows of different stacking aren't told apart. Wavenumbers are with the slab held still, so by the reduced mass the stretch of a bond to one of its atoms is too low, by up to about half where that atom is much the lighter.", "search": "The learned potential PET-MAD relaxed 40 starts, which were made by docking it at random sites. It then tried 16 changes to the lowest. Another learned potential relaxed 96 more starts. DFT relaxed 3 of the proposed structures.", "known_errors": ["Against 9 binding energies of H, O and small molecules on Ru, Rh and Ir, derived from measurements, the mean absolute error was 0.33 eV (29% of the mean size) in rev-vdW-DF2, 0.49 (43%) in r²SCAN+rVV10, 0.33 (29%) in optB88-vdW and 0.29 (25%) in RPBE. In rev-vdW-DF2, all of them were too strong. RPBE's error is mostly that of NH₃ and two alkanes, which it binds too weakly or not at all. In rev-vdW-DF2, 7 differences between them of over 0.2 eV (0.61 on average) were 25% off, and 100% had the right sign. So rev-vdW-DF2 missed our pass mark (0.2 eV and 25%, with differences under 50% off and 85% right in sign). Trends between faces are barely tested. No measured case had a halogen, a precursor or a large ligand, or was on Mo or a compound.", "A random 75 early fragments were searched again, about three times as hard and from another seed. In rev-vdW-DF2 that found a state over 0.1 eV lower (3% of a mean formation energy) in 6 of them, by at most 0.8 eV. The larger ones among them had had about 50 to 65 starts on PET-MAD, where later ones have 112."], "adsorption_energy_eV": {"reaction": "CH2NH(g) → CH2NH*", "rev-vdW-DF2": -2.63, "r²SCAN+rVV10": -2.8, "optB88-vdW": -2.68, "RPBE": -2.03, "range": "0.77 eV, 30% of their mean size (0.17 eV without RPBE)", "signs": "agree"}, "formation_energy_eV": {"reaction": "CH4(g) + NH3(g) → CH2NH* + 2 H2(g)", "rev-vdW-DF2": -0.22, "r²SCAN+rVV10": -0.12, "optB88-vdW": -0.33, "RPBE": 0.43, "range": "0.76 eV, 276% of their mean size (0.21 eV without RPBE)", "signs": "differ, but only by RPBE's"}, "desorption": {"about": "Whole, by detailed balance with an ideal gas, assuming that every collision sticks with no barrier, on 15 sites a nm². It may react sooner. The adsorbate's atoms vibrate harmonically on a rigid slab, with imaginary modes and those under 50 cm⁻¹ raised to that, which understates the entropy of what is loosely bound.", "°C": [200, 300, 400], "rev-vdW-DF2_zero_point_change_on_adsorbing_eV": 0.06, "free_energy_of_adsorption_at_10_Pa_eV": {"rev-vdW-DF2": [-1.28, -1.01, -0.74], "r²SCAN+rVV10": [-1.46, -1.18, -0.91], "optB88-vdW": [-1.33, -1.06, -0.79], "RPBE": [-0.68, -0.41, -0.14]}, "log10_rate_constant_per_s": {"rev-vdW-DF2": [-9.5, -4.7, -1.4], "r²SCAN+rVV10": [-11.3, -6.3, -2.7], "optB88-vdW": [-10.0, -5.2, -1.8], "RPBE": [-3.1, 0.5, 3.1], "range": [8.2, 6.8, 5.8], "range_without_RPBE": [1.8, 1.6, 1.3]}}, "in_rev-vdW-DF2": {"bonded": "C to 1 Al; N to 2 Al", "bonds_to_the_slab_Å": {"C1–Al(s)": [2.08], "N4–Al(s)": [1.97, 2.06]}, "own_bonds_Å": {"C1–H2": 1.1, "C1–H3": 1.1, "C1–N4": 1.51, "N4–H5": 1.03}, "bader_charge_e": -1.55, "bader_charges_e": {"C1": -0.34, "H2": -0.02, "H3": -0.01, "N4": -1.52, "H5": 0.34}, "work_function_eV": {"clean": 3.87, "with_it": 3.69}, "largest_move_of_a_slab_atom_Å": 0.42, "wavenumbers_cm-1": "170 248 334 418 511 608 782 885 1051 1142 1222 1406 2896 2940 3318", "poses_and_their_eV_above_it_on_the_structures_mesh": [["C to 1 Al; N to 2 Al", 0.0], ["C to 1 Al; N to 2 Al", 0.1], ["C to 1 Al; N to 2 Al", 0.16]], "structure_Å": "C1 0.00 0.00 1.98; H2 0.31 0.90 2.54; H3 0.13 -0.87 2.64; N4 -1.46 0.08 1.58; H5 -2.07 -0.06 2.39; Al(s) 1.09 -0.26 0.22; Al(s) -1.67 -1.17 0.08; Al(s) -2.09 1.51 0.23"}, "run_times": ["a search for a fragment's poses with the learned potential PET-MAD (95 atoms): 218 s on 16 vCPUs (AMD EPYC).", "relaxations with a learned potential, and not DFT (95 atoms): 15 s on one shared H100.", "rev-vdW-DF2 relaxation of a slab, 4 runs (90 to 95 atoms): 31 to 263 s each on 16 vCPUs (AMD EPYC, Intel Xeon).", "rev-vdW-DF2 single point on a slab, with a search for lower electronic states, 3 runs (90 to 95 atoms): 43 to 650 s each on 16 vCPUs (AMD EPYC, Intel Xeon).", "r²SCAN+rVV10 single point on a slab, with a search for lower electronic states, 2 runs (90 to 95 atoms): 135 to 216 s each on 16 vCPUs (AMD EPYC, Intel Xeon).", "optB88-vdW single point on a slab, with a search for lower electronic states, 2 runs (90 to 95 atoms): 32 to 70 s each on 16 vCPUs (AMD EPYC, Intel Xeon).", "RPBE single point on a slab, with a search for lower electronic states, 2 runs (90 to 95 atoms): 42 to 62 s each on 16 vCPUs (AMD EPYC, Intel Xeon).", "rev-vdW-DF2 force constants of an adsorbate by finite differences in the DFT code (95 atoms): 911 s on 16 vCPUs (Intel Xeon)."]}